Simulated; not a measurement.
{"material": "BaSnO₃/Sr₀.₅Pb₀.₅Zr₀.₂₅Sn₀.₇₅O₃ on Sr₀.₅Pb₀.₅Zr₀.₂₅Sn₀.₇₅O₃(001)", "family": "junctions of perovskite oxides", "design": {"substrate": "Sr0.5Pb0.5Zr0.25Sn0.75O3", "face": "001", "first": "BaSnO3", "second": "Sr0.5Pb0.5Zr0.25Sn0.75O3"}, "junction": "BaSnO₃/Sr₀.₅Pb₀.₅Zr₀.₂₅Sn₀.₇₅O₃ on Sr₀.₅Pb₀.₅Zr₀.₂₅Sn₀.₇₅O₃(001)", "structure": "perovskite", "substrate": "Sr₀.₅Pb₀.₅Zr₀.₂₅Sn₀.₇₅O₃", "face": "(001)", "method": {"program": "dft", "version": "0.2.0 for most permittivities and relaxations of superlattices", "settings": "PAW at 520 eV. Each layer is relaxed in r²SCAN as a strained bulk crystal. Its band edges are those of a dielectric-dependent hybrid, which is PBE0 with its share of exact exchange set once to the inverse of the layer's electronic permittivity in r²SCAN. r²SCAN adds the shifts from a finer k-mesh and from spin–orbit coupling. The potentials at the atoms of an r²SCAN superlattice line up the two layers, whose middles are held while the interfaces relax, and the barriers are the mean of its two interfaces'."}, "check_against_measurements": {"summary": "The barrier for holes was compared with five measured junctions (Schafranek et al., 2011; Treske et al., 2015; Baniecki et al., 2017; Kim et al., 2019; Hoffmann et al., 2026), which are too few for a verdict. Two of the five are photoemission values that their authors think 0.3 and 0.4 eV too small, and two more junctions were left out since laboratories disagree. Its mean error was 0.58 eV in a value, more than the measured values' mean size of 0.34 eV, and 0.43 eV in a change between two junctions, which beats predicting no change (0.73 eV) only through one of the five. Two barriers calculated as 1.1 eV were measured as 0.16 and 0.30 eV, and one calculated as −0.54 eV as 0.15 eV. HSE06, which hadn't been chosen beforehand, did better on the same five, with 0.37 eV in a value and 0.16 eV in a change. The barrier for electrons did worse than predicting no change, with a mean error of 1.2 eV on six junctions, whose values were derived from valence offsets and gaps, or from tunnelling fits that their authors call underestimates (Kim et al., 2017 and 2019; Cho et al., 2021). Alloys and the gaps are unchecked.", "properties": {"barrier for holes": {"bar": "missed, with too few cases, an error in a change of 0.43 eV, against a bar of 0.35 and 0.73 for predicting no change, and an error in a value of 0.58 eV, against a bar of 0.17", "least_change_taken_as_resolved": "0.75 eV"}}, "failed": {"barrier for electrons": "an error in a change of 0.83 eV, against a bar of 0.13 and 0.27 for predicting no change"}}, "warnings": "An alloy is one small ordered cell, the interfaces are undoped, and the atoms don't vibrate. Whether a layer could be grown, or would relax its strain, separate or take another structure, is untested. Each bulk layer keeps a centre of inversion, so a ferroelectric is calculated unpolarised. The superlattice's free planes can polarise. In five junctions with a titanate, barring their moves in the plane changed the r²SCAN line-up by up to 0.05 eV. Relaxed in the DFT code's r²SCAN, eleven alloys' lattice constants lay from 0.1% below to 0.8% above the interpolated ones, so an alloy's strains can be out by that much. Two B cations in equal amounts are in rock-salt order, whose gap may be far from a random alloy's. The layers share an AO plane at one interface and a BO₂ plane at the other, and the barriers are the mean of the two. Those planes leave no charge even where the cations' valences differ, so any electron gas is left out.", "definitions": "The barrier for electrons is the second layer's conduction edge less the first's, and that for holes is the first's valence edge less the second's. Of the four methods, the last is the result, and the only one that the check against measurements speaks of. The substrate only sets the lattice in the plane. Strain is positive under tension, against a lattice that in an alloy is interpolated linearly between calculated ones.", "barriers_from_the_first_layer_into_the_second_eV": {"r²SCAN": {"electrons": 2.052, "holes": -0.615}, "HSE06": {"electrons": 2.132, "holes": -0.937}, "dielectric-dependent hybrid": {"electrons": 2.079, "holes": -1.046}, "that hybrid with spin–orbit coupling": {"electrons": 2.055, "holes": -1.052}}, "calculated_alignment": "staggered (type II)", "layers": [{"material": "BaSnO₃", "is_an_ordered_model_of_an_alloy": false, "strains_along_the_cell_vectors_in_the_plane_percent": [-1.35, -1.35], "principal_strains_in_the_plane_percent": [-1.35, -1.35], "strain_along_the_growth_percent": 0.89, "mean_bonds_A": {"Sn–O": 2.053}, "mean_B_O_B_angles_degrees": {"in the plane": 180.0, "across the plane": 180.0}, "electronic_permittivity_r2scan": 4.28, "share_of_exact_exchange": 0.234, "orbitals_of_the_edges_r2scan": {"valence": {"O 2p": 1.0}, "conduction": {"O 2s": 0.269, "Sn 5s": 0.681, "Ba 5s": 0.007, "Ba 6s": 0.044}}, "gap_eV": {"r²SCAN": 1.795, "HSE06": 2.759, "dielectric-dependent hybrid": 3.318, "that hybrid with spin–orbit coupling": 3.323}, "structure_before_relaxing_A": {"symbols": ["O", "O", "O", "O", "O", "O", "O", "O", "O", "O", "O", "O", "Sn", "Sn", "Sn", "Sn", "Ba", "Ba", "Ba", "Ba"], "cell": [[5.763, 0.0, 0.0], [0.0, 5.763, 0.0], [0.0, 0.0, 8.329769]], "positions": [[1.296675, 1.584825, -0.20824], [4.178175, 1.296675, 0.20824], [1.584825, 4.466325, -0.20824], [4.466325, 4.178175, 0.20824], [0.288156, 0.0, 2.082442], [2.593344, 2.8815, 2.082442], [1.296675, 1.584825, 4.373125], [4.178175, 1.296675, 3.956644], [1.584825, 4.466325, 4.373125], [4.466325, 4.178175, 3.956644], [-0.288156, 0.0, 6.247327], [3.169656, 2.8815, 6.247327], [0.0, 0.0, 0.0], [2.8815, 2.8815, 0.0], [0.0, 0.0, 4.164884], [2.8815, 2.8815, 4.164884], [2.8815, 0.0, 2.082442], [0.0, 2.8815, 2.082442], [2.8815, 0.0, 6.247327], [0.0, 2.8815, 6.247327]]}, "structure_after_relaxing_A": {"symbols": ["O", "O", "O", "O", "O", "O", "O", "O", "O", "O", "O", "O", "Sn", "Sn", "Sn", "Sn", "Ba", "Ba", "Ba", "Ba"], "cell": [[5.763, 0.0, 0.0], [0.0, 5.763, 0.0], [0.0, 0.0, 8.335741]], "positions": [[1.440372, 1.441129, 8.33509], [4.321872, 1.440371, 0.000651], [1.441128, 4.322629, 8.33509], [4.322628, 4.321871, 0.000651], [0.000838, 5e-06, 2.083935], [2.880662, 2.881505, 2.083935], [1.440372, 1.441129, 4.168521], [4.321872, 1.440371, 4.16722], [1.441128, 4.322629, 4.168521], [4.322628, 4.321871, 4.16722], [5.762162, -5e-06, 6.251806], [2.882338, 2.881495, 6.251806], [0.0, -0.0, 0.0], [2.8815, 2.8815, 0.0], [0.0, -0.0, 4.16787], [2.8815, 2.8815, 4.16787], [2.881532, 9e-06, 2.083935], [-3.2e-05, 2.881509, 2.083935], [2.881468, -9e-06, 6.251806], [3.2e-05, 2.881491, 6.251806]]}}, {"material": "Sr₀.₅Pb₀.₅Zr₀.₂₅Sn₀.₇₅O₃", "is_an_ordered_model_of_an_alloy": true, "strains_along_the_cell_vectors_in_the_plane_percent": [0.0, 0.0], "principal_strains_in_the_plane_percent": [0.0, 0.0], "strain_along_the_growth_percent": -0.03, "mean_bonds_A": {"Zr–O": 2.09, "Sn–O": 2.066}, "mean_B_O_B_angles_degrees": {"in the plane": 159.2, "across the plane": 158.8}, "electronic_permittivity_r2scan": 4.74, "share_of_exact_exchange": 0.211, "orbitals_of_the_edges_r2scan": {"valence": {"O 2s": 0.007, "O 2p": 0.72, "Sn 5p": 0.012, "Pb 6s": 0.258}, "conduction": {"O 2s": 0.146, "O 2p": 0.269, "Zr 5s": 0.014, "Zr 4d": 0.015, "Sn 5s": 0.493, "Sr 5s": 0.02, "Pb 6s": 0.028, "Pb 6p": 0.011}}, "gap_eV": {"r²SCAN": 3.233, "HSE06": 3.954, "dielectric-dependent hybrid": 4.351, "that hybrid with spin–orbit coupling": 4.327}, "structure_before_relaxing_A": {"symbols": ["O", "O", "O", "O", "O", "O", "O", "O", "O", "O", "O", "O", "Zr", "Sn", "Sn", "Sn", "Sr", "Pb", "Sr", "Pb"], "cell": [[5.763, 0.0, 0.0], [0.0, 5.763, 0.0], [0.0, 0.0, 8.15]], "positions": [[1.296675, 1.584825, -0.203753], [4.178175, 1.296675, 0.203753], [1.584825, 4.466325, -0.203753], [4.466325, 4.178175, 0.203753], [0.288146, 0.0, 2.0375], [2.593354, 2.8815, 2.0375], [1.296675, 1.584825, 4.278753], [4.178175, 1.296675, 3.871247], [1.584825, 4.466325, 4.278753], [4.466325, 4.178175, 3.871247], [-0.288146, 0.0, 6.1125], [3.169646, 2.8815, 6.1125], [0.0, 0.0, 0.0], [2.8815, 2.8815, 0.0], [0.0, 0.0, 4.075], [2.8815, 2.8815, 4.075], [2.8815, 0.0, 2.0375], [0.0, 2.8815, 2.0375], [2.8815, 0.0, 6.1125], [0.0, 2.8815, 6.1125]]}, "structure_after_relaxing_A": {"symbols": ["O", "O", "O", "O", "O", "O", "O", "O", "O", "O", "O", "O", "Zr", "Sn", "Sn", "Sn", "Sr", "Pb", "Sr", "Pb"], "cell": [[5.763, 0.0, 0.0], [-0.0, 5.763, 0.0], [0.003531, 0.015488, 8.147671]], "positions": [[1.316506, 1.610033, 7.848627], [4.115983, 1.262056, 0.239199], [1.650548, 4.516432, 7.908471], [4.450025, 4.168455, 0.299044], [0.36194, 0.050216, 2.061708], [2.487569, 2.941182, 2.050073], [1.284502, 1.608489, 4.390744], [4.123762, 1.25624, 3.804121], [1.642769, 4.522248, 4.34355], [4.482029, 4.169999, 3.756926], [5.404591, -0.034728, 6.085963], [3.278962, 2.837306, 6.097597], [-0.0, 0.0, 0.0], [2.8815, 2.8815, 0.0], [0.001765, 0.007744, 4.073835], [2.883265, 2.889244, 4.073835], [2.902094, -0.131704, 2.043407], [-0.040566, 2.804712, 2.058164], [2.864437, 0.147192, 6.104264], [0.044097, 2.973776, 6.089506]]}}], "superlattice": {"thicknesses_A": {"BaSnO₃": 22.9, "Sr₀.₅Pb₀.₅Zr₀.₂₅Sn₀.₇₅O₃": 26.5}, "atoms_held": [1, 3, 6, 8, 11, 14, 17, 20, 23, 26, 29, 31, 34, 36, 39, 42, 45, 48, 51, 53, 56, 59, 63, 66, 70, 73, 76, 79, 82, 85, 89, 92, 95, 98, 102, 105, 108, 111, 115, 118], "structure_before_relaxing_A": {"symbols": ["O", "O", "O", "O", "O", "O", "O", "O", "O", "O", "O", "O", "O", "O", "O", "O", "O", "O", "O", "O", "O", "O", "O", "O", "O", "O", "O", "O", "O", "O", "O", "O", "O", "Sn", "Sn", "Sn", "Sn", "Sn", "Sn", "Sn", "Sn", "Sn", "Sn", "Sn", "Ba", "Ba", "Ba", "Ba", "Ba", "Ba", "Ba", "Ba", "Ba", "Ba", "Ba", "O", "O", "O", "O", "O", "O", "O", "O", "O", "O", "O", "O", "O", "O", "O", "O", "O", "O", "O", "O", "O", "O", "O", "O", "O", "O", "O", "O", "O", "O", "O", "O", "O", "O", "O", "O", "O", "O", "O", "Zr", "Zr", "Zr", "Sn", "Sn", "Sn", "Sn", "Sn", "Sn", "Sn", "Sn", "Sn", "Sn", "Sr", "Sr", "Sr", "Pb", "Pb", "Pb", "Sr", "Sr", "Sr", "Sr", "Pb", "Pb", "Pb"], "cell": [[5.763, 0.0, 0.0], [0.0, 5.763, 0.0], [0.011476, 0.050336, 49.403218]], "positions": [[1.451848, 1.491465, 49.402568], [1.440372, 1.441129, 8.33509], [1.440372, 1.441129, 16.670831], [4.321872, 1.440371, 8.336392], [4.321872, 1.440371, 16.672133], [1.452604, 4.372965, 49.402568], [1.441128, 4.322629, 8.33509], [1.441128, 4.322629, 16.670831], [4.322628, 4.321871, 8.336392], [4.322628, 4.321871, 16.672133], [0.000838, 5.763005, 2.083935], [5.763838, 5.763005, 10.419676], [5.763838, 5.763005, 18.755417], [2.880662, 2.881505, 2.083935], [2.880662, 2.881505, 10.419676], [2.880662, 2.881505, 18.755417], [1.440372, 1.441129, 4.168521], [1.440372, 1.441129, 12.504262], [1.440372, 1.441129, 20.840003], [4.321872, 1.440371, 4.16722], [4.321872, 1.440371, 12.502961], [4.321872, 1.440371, 20.838702], [1.441128, 4.322629, 4.168521], [1.441128, 4.322629, 12.504262], [1.441128, 4.322629, 20.840003], [4.322628, 4.321871, 4.16722], [4.322628, 4.321871, 12.502961], [4.322628, 4.321871, 20.838702], [5.762162, 5.762995, 6.251806], [5.762162, 5.762995, 14.587547], [2.882338, 2.881495, 6.251806], [2.882338, 2.881495, 14.587547], [2.882338, 2.881495, 22.923288], [0.0, 0.0, 0.0], [5.763, 5.763, 8.335741], [5.763, 5.763, 16.671482], [2.8815, 2.8815, 8.335741], [2.8815, 2.8815, 16.671482], [5.763, 5.763, 4.16787], [5.763, 5.763, 12.503611], [5.763, 5.763, 20.839352], [2.8815, 2.8815, 4.16787], [2.8815, 2.8815, 12.503611], [2.8815, 2.8815, 20.839352], [2.881532, 5.763009, 2.083935], [2.881532, 5.763009, 10.419676], [2.881532, 5.763009, 18.755417], [5.762968, 2.881509, 2.083935], [5.762968, 2.881509, 10.419676], [5.762968, 2.881509, 18.755417], [2.881468, 5.762991, 6.251806], [2.881468, 5.762991, 14.587547], [5.763032, 2.881491, 6.251806], [5.763032, 2.881491, 14.587547], [5.763032, 2.881491, 22.923288], [1.313858, 1.598417, 24.661162], [1.317389, 1.613905, 32.808833], [1.32092, 1.629393, 40.956504], [4.116866, 1.265928, 25.199405], [4.120397, 1.281416, 33.347076], [4.123928, 1.296904, 41.494747], [4.115983, 1.262056, 0.239199], [1.6479, 4.504816, 24.721006], [1.651431, 4.520304, 32.868677], [1.654962, 4.535792, 41.016348], [4.450908, 4.172327, 25.25925], [4.454439, 4.187815, 33.406921], [4.45797, 4.203303, 41.554592], [4.450025, 4.168455, 0.299044], [0.362823, 0.054088, 27.021914], [0.366354, 0.069576, 35.169585], [0.369885, 0.085064, 43.317256], [2.488452, 2.945054, 27.010279], [2.491983, 2.960542, 35.15795], [2.495514, 2.97603, 43.305621], [1.285385, 1.612361, 29.35095], [1.288916, 1.627849, 37.498621], [1.292447, 1.643337, 45.646292], [4.124645, 1.260112, 28.764327], [4.128176, 1.2756, 36.911998], [4.131707, 1.291088, 45.059669], [1.643652, 4.52612, 29.303756], [1.647183, 4.541608, 37.451427], [1.650714, 4.557096, 45.599098], [4.482912, 4.173871, 28.717132], [4.486443, 4.189359, 36.864803], [4.489974, 4.204847, 45.012474], [5.401943, 5.716656, 22.898498], [5.405474, 5.732144, 31.046169], [5.409005, 5.747632, 39.19384], [5.412536, 5.76312, 47.341511], [3.279845, 2.841178, 31.057803], [3.283376, 2.856666, 39.205474], [3.286907, 2.872154, 47.353145], [5.763883, 5.766872, 24.960206], [5.767414, 5.78236, 33.107877], [5.770945, 5.797848, 41.255548], [2.882383, 2.885372, 24.960206], [2.885914, 2.90086, 33.107877], [2.889445, 2.916348, 41.255548], [2.8815, 2.8815, 0.0], [5.765648, 5.774616, 29.034041], [5.769179, 5.790104, 37.181712], [5.77271, 5.805592, 45.329383], [2.884148, 2.893116, 29.034041], [2.887679, 2.908604, 37.181712], [2.89121, 2.924092, 45.329383], [2.902977, 5.635168, 27.003613], [2.906508, 5.650656, 35.151284], [2.910039, 5.666144, 43.298955], [5.723317, 2.808584, 27.01837], [5.726848, 2.824072, 35.166041], [5.730379, 2.83956, 43.313712], [2.861789, 0.135576, 22.916799], [2.86532, 0.151064, 31.06447], [2.868851, 0.166552, 39.212141], [2.872382, 0.18204, 47.359812], [0.04498, 2.977648, 31.049712], [0.048511, 2.993136, 39.197383], [0.052042, 3.008624, 47.345054]]}, "structure_after_relaxing_A": {"symbols": ["O", "O", "O", "O", "O", "O", "O", "O", "O", "O", "O", "O", "O", "O", "O", "O", "O", "O", "O", "O", "O", "O", "O", "O", "O", "O", "O", "O", "O", "O", "O", "O", "O", "Sn", "Sn", "Sn", "Sn", "Sn", "Sn", "Sn", "Sn", "Sn", "Sn", "Sn", "Ba", "Ba", "Ba", "Ba", "Ba", "Ba", "Ba", "Ba", "Ba", "Ba", "Ba", "O", "O", "O", "O", "O", "O", "O", "O", "O", "O", "O", "O", "O", "O", "O", "O", "O", "O", "O", "O", "O", "O", "O", "O", "O", "O", "O", "O", "O", "O", "O", "O", "O", "O", "O", "O", "O", "O", "O", "Zr", "Zr", "Zr", "Sn", "Sn", "Sn", "Sn", "Sn", "Sn", "Sn", "Sn", "Sn", "Sn", "Sr", "Sr", "Sr", "Pb", "Pb", "Pb", "Sr", "Sr", "Sr", "Sr", "Pb", "Pb", "Pb"], "cell": [[5.763, 0.0, 0.0], [0.0, 5.763, 0.0], [0.011476, 0.050336, 49.403218]], "positions": [[1.363759, 1.589019, 49.225121], [1.440372, 1.441129, 8.33509], [1.414675, 1.467886, 16.647881], [4.321872, 1.440371, 8.336392], [4.301105, 1.422168, 16.691731], [1.579, 4.510154, 49.24418], [1.441128, 4.322629, 8.33509], [1.463206, 4.34736, 16.640339], [4.322628, 4.321871, 8.336392], [4.344525, 4.301302, 16.689593], [0.10883, 5.779441, 2.078381], [5.763838, 5.763005, 10.419676], [5.822277, 5.756204, 18.748013], [2.767258, 2.876178, 2.077821], [2.880662, 2.881505, 10.419676], [2.816407, 2.886867, 18.749443], [1.475819, 1.404035, 4.221495], [1.440372, 1.441129, 12.504262], [1.543647, 1.337812, 20.936813], [4.352974, 1.469989, 4.124907], [4.321872, 1.440371, 12.502961], [4.404664, 1.52364, 20.735013], [1.404944, 4.28499, 4.211087], [1.441128, 4.322629, 12.504262], [1.380265, 4.260998, 20.918155], [4.29318, 4.349202, 4.11701], [4.322628, 4.321871, 12.502961], [4.220476, 4.422618, 20.785948], [5.734706, 5.75972, 6.250734], [5.762162, 5.762995, 14.587547], [2.90901, 2.883526, 6.250837], [2.882338, 2.881495, 14.587547], [3.030165, 2.828481, 22.885957], [-0.012457, 0.01688, -0.007144], [5.763, 5.763, 8.335741], [5.767252, 5.764618, 16.667072], [2.8815, 2.8815, 8.335741], [2.875909, 2.883894, 16.66842], [5.770572, 5.76186, 4.165442], [5.763, 5.763, 12.503611], [5.756402, 5.765233, 20.827097], [2.873985, 2.879227, 4.165532], [2.8815, 2.8815, 12.503611], [2.890793, 2.881899, 20.832742], [2.888976, 5.756284, 2.091921], [2.881532, 5.763009, 10.419676], [2.884281, 5.769765, 18.751262], [5.757511, 2.873435, 2.089121], [5.762968, 2.881509, 10.419676], [5.760123, 2.889602, 18.736592], [2.882332, 5.760998, 6.254198], [2.881468, 5.762991, 14.587547], [5.762666, 2.879618, 6.253777], [5.763032, 2.881491, 14.587547], [5.7717, 2.889387, 22.86849], [1.299386, 1.592472, 24.818594], [1.317389, 1.613905, 32.808833], [1.317127, 1.635453, 40.963249], [4.112395, 1.23936, 25.101913], [4.120397, 1.281416, 33.347076], [4.117729, 1.293395, 41.489738], [4.197425, 1.327101, 0.112547], [1.666077, 4.505277, 24.7529], [1.651431, 4.520304, 32.868677], [1.657069, 4.539879, 41.027174], [4.470903, 4.136227, 25.14665], [4.454439, 4.187815, 33.406921], [4.459614, 4.203882, 41.553153], [4.429225, 4.225634, 0.154259], [0.318798, 0.037473, 27.03162], [0.366354, 0.069576, 35.169585], [0.34834, 0.102072, 43.319957], [2.519655, 2.958148, 27.016087], [2.491983, 2.960542, 35.15795], [2.508741, 2.973696, 43.307392], [1.255721, 1.636837, 29.307821], [1.288916, 1.627849, 37.498621], [1.259127, 1.678752, 45.617951], [4.097575, 1.230844, 28.777371], [4.128176, 1.2756, 36.911998], [4.103898, 1.263923, 45.121987], [1.658855, 4.538733, 29.293941], [1.647183, 4.541608, 37.451427], [1.685985, 4.598451, 45.560088], [4.505406, 4.145315, 28.749693], [4.486443, 4.189359, 36.864803], [4.526599, 4.174475, 45.06967], [5.571599, 5.763684, 22.877651], [5.411959, 5.737671, 31.049578], [5.409005, 5.747632, 39.19384], [5.457232, 5.695903, 47.358384], [3.273903, 2.828817, 31.06063], [3.283376, 2.856666, 39.205474], [3.217379, 2.909855, 47.358011], [5.786901, 5.746482, 24.963325], [5.767414, 5.78236, 33.107877], [5.766278, 5.797744, 41.256111], [2.87816, 2.863695, 24.960657], [2.885914, 2.90086, 33.107877], [2.892822, 2.917973, 41.254247], [2.891069, 2.897869, -0.006675], [5.756339, 5.762645, 29.040767], [5.769179, 5.790104, 37.181712], [5.785175, 5.817409, 45.33758], [2.895038, 2.892877, 29.039112], [2.887679, 2.908604, 37.181712], [2.875812, 2.92461, 45.331939], [2.898365, 5.634247, 26.976715], [2.906508, 5.650656, 35.151284], [2.909337, 5.667445, 43.30994], [5.785436, 2.76739, 27.024356], [5.726848, 2.824072, 35.166041], [5.752399, 2.830623, 43.329006], [2.902918, 0.02664, 22.848415], [2.864994, 0.152242, 31.063136], [2.868851, 0.166552, 39.212141], [2.881995, 0.162921, 47.392494], [0.03937, 2.976076, 31.045266], [0.048511, 2.993136, 39.197383], [-0.029328, 3.077994, 47.379911]]}}, "run_times": ["r²SCAN relaxation of a strained layer in the DFT code, 4 runs (20 atoms): 36 to 208 s each on 16 vCPUs (Intel Xeon).", "r²SCAN bands and permittivity of a strained layer in the DFT code, 2 runs (20 atoms): 132 to 203 s each on 16 vCPUs (Intel Xeon).", "r²SCAN, HSE06, dielectric-dependent hybrid and spin–orbit levels of a strained layer in the DFT code, 2 runs (20 atoms): 214 to 244 s each on 16 vCPUs (Intel Xeon).", "r²SCAN relaxation of the superlattice (120 atoms): 292 s on 16 vCPUs (Intel Xeon)."]}